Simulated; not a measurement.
{"formula": "Ge", "space_group": "P6_3/mmc", "property": "band gap under pressure", "method": {"name": "r²SCAN, from cells of slightly less and more volume with the shape and atoms relaxed, at 0 K", "program": "dft", "known_error": "In our tests of r²SCAN on nine mostly stiff crystals without moments, the gap's dE/d ln V was on average 1.0 eV from the measured one and its dE/dP 7 meV per GPa, though a soft crystal's error per GPa can be many times that."}, "caution": "The crystal's structure or ground state is in some doubt; see the notes after the results.", "structure": {"cell": {"a": 4.004, "c": 13.144}, "sites": [["Ge", "4e", 0, 0, 0.0932], ["Ge", "4f", "1/3", "2/3", 0.1559]], "relaxed_in": "r²SCAN", "starting_structure": "a calculated one from the Materials Project"}, "values": {"gap_slope_with_pressure_meV_per_GPa": 43.0, "gap_slope_with_log_volume_eV": -3.07, "least_direct_gap_slope_with_log_volume_eV": -3.07, "hydrostatic_bulk_modulus_GPa": 71.5}, "measured": ["Measured on Ge (diamond, Fd-3m): bulk modulus 77.2 GPa (298 K).", "Measured on Ge (Fd-3m): bulk modulus 76 GPa (isotropic aggregate from single-crystal data).", "Measured on Ge (Fd-3m): pressure slope of the gap 48 meV/GPa.", "Measured on Ge (Fd-3m): pressure slope of the gap 51 meV/GPa (indirect).", "Measured on Ge (Fd-3m): pressure slope of the gap 51 meV/GPa."], "ground_state": {"method": "r²SCAN", "program": "dft", "energy_above_hull_meV_per_atom": 8, "band_gap_eV": 0.27, "magnetic_order": "none"}, "notes_on_the_results": {"notes": ["With 1% less and more volume (steps of 0.01 in ln V), and the shape and atoms relaxed, the pressure changes by +0.73 and −0.70 GPa, which is a bulk modulus of 71.5 GPa. Each 1% of volume changes a by 0.34% and c by 0.33%.", "The r²SCAN gap changes by +31 meV when squeezed and by −31 meV when stretched, so dE/d ln V is −3.07 eV and dE/dP is 43.0 meV per GPa.", "The gap stays direct, so the least direct gap has nearly the same slope.", "The remaining notes are on the crystal's structure and ground state.", "Another structure of this formula, a measured one (COD 9011999) in space group Fd-3m, lies 7 meV per atom below the crystal.", "In r²SCAN, a gap as narrow as this crystal's is often half the real one, or less."]}, "run_times": {"this_property": ["r²SCAN relaxation in a fixed cell, 5 runs (8 atoms, 243 k-points): from 9 s (1 step) to 24 s (3 steps) on 4 vCPUs, summing to 78 s.", "r²SCAN single point with band energies, 3 runs (8 atoms, 192 k-points, bands at 78 k-points): 13 s each on 4 vCPUs (AMD EPYC), summing to 39 s.", "Together these used 7.8 vCPU-minutes."]}}